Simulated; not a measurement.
{"formula": "TiNiSn", "space_group": "F-43m", "property": "the elastic constants, and the bulk, shear and Young's moduli", "method": {"name": "small strains, starting from the crystal as relaxed in MS2", "program": "VASP 6.6.1", "run_in": "MS2", "as_run": ["VASP strained the relaxed crystal, in MS2."], "in_general": "The cell is strained slightly along each independent direction, its atoms are relaxed, and the elastic constants are read from the stresses, in the ground state's own method and magnetic order. The moduli are Hill's means for a dense polycrystal at 0 K. They say how a perfect crystal gives at first, and nothing of when it yields or breaks. Our DFT code, VASP or ABINIT gives the forces and stresses, and our own scripts fit the constants to them. Outside our DFT code they also relax the atoms, and they correct VASP's stress for its cutoff."}, "notes": ["VASP strained the relaxed crystal, in MS2."], "caution": "Some of these results are doubtful; see the notes after them.", "values": {"bulk_modulus_in_GPa": null, "shear_modulus_in_GPa": null, "Young's_modulus_in_GPa": null}, "structure": {"cell": {"a": 5.866}, "sites": [["Ti", "4a", 0, 0, 0], ["Ni", "4c", 0.25, 0.25, 0.25], ["Sn", "4b", 0.5, 0.5, 0.5]], "relaxed_in": "MS2", "starting_structure": "a calculated one from the Materials Project"}, "notes_on_the_results": {"notes": ["Stiffness: no reliable result. The energy jumps in a strained cell, as it does where the electrons end in another state, so the stresses give no reliable elastic constants.", "A linear fit to the stresses all the same gives, in GPa, C₁₁ = 544, C₁₂ = 376, C₄₄ = 73.3 (atoms relaxed under strains of about 1%). Hill's mean of those gives a bulk modulus of 432 GPa and a shear modulus of 77.3 GPa. These numbers may be far off, and don't count as results."]}, "run_times": {"this_calculation": ["The learned potential PET-OMat, finite-difference Hessian to precondition DFT's relaxation, 2 runs (3 atoms): 8 to 9 s each on 4 vCPUs (AMD EPYC).", "VASP, MS2 relaxation in a fixed cell for the elastic constants, 2 runs (3 atoms, 18×18×18 k-mesh, 3 steps): 4.1 to 4.8 h each on 16 vCPUs (Intel Xeon).", "Together these used 141 vCPU-hours."]}}